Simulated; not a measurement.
{"property": "core-level binding energies and their shifts (XPS)", "surface": "α-cristobalite SiO₂(101) with 4.9 single silanols per nm²", "species": "What this step leaves on the surface.", "step": "Hydrogen abstraction by a radical, on α-cristobalite SiO₂(101) with 4.9 single silanols per nm²: first AlMe₃ monomer binds at O–H and loses Me as CH₄; and in this step the radical H takes a hydrogen from the grafted group's Me", "equation": "O–AlMe₂* + H → O–AlMe(CH₂)* + H₂", "notation": "A star marks what is bound to the surface. The atoms before a grafted atom count the surface's hydrogens that its ligands have taken, and it may be bonded to more. Me is methyl.", "molecules": ["AlMe₃, trimethylaluminium (TMA)", "H, hydrogen atom"], "structure_from": "r²SCAN+rVV10 in our DFT code relaxed it, after a search with a learned potential. In that functional the step's energy is -0.27 eV, where a negative one is downhill. That doesn't show that the step occurs, and the product may have lower forms.", "series": ["Core levels after a step on several surfaces: first AlMe₃ monomer binds at X–H and loses Me as CH₄; and in this step the radical H takes a hydrogen from the grafted group's Me, changing the surface", "Core levels after a step on α-cristobalite SiO₂(101) with 4.9 single silanols per nm²: first MMe₃ binds at O–H and loses Me as CH₄; and in this step the radical H takes a hydrogen from the grafted group's Me, changing the central atom M", "Core levels after a step on α-cristobalite SiO₂(101) with 4.9 single silanols per nm²: first AlL₃ binds at O–H and loses L as HL; and in this step the radical H takes a hydrogen from the grafted group's L, changing the ligand L", "Core levels after a step on α-cristobalite SiO₂(101) with 4.9 single silanols per nm²: first a precursor of Al binds at O–H and loses Me as CH₄; and in this step the radical H takes a hydrogen from the grafted group's Me, changing the rest of the precursor", "Core levels after a step on α-cristobalite SiO₂(101) with 4.9 single silanols per nm²: first AlMe₃ monomer binds at O–H and loses Me as CH₄; and in this step the radical R takes a hydrogen from the grafted group's Me, changing the radical R"], "slab": "The slab was cut from the bulk crystal, with two sheets of tetrahedra. Its lowest layers are held at the bulk's places, and their cut bonds are capped with H. Its top was annealed with the learned potential PET-MAD-S 1.6, and r²SCAN+rVV10 then chose among several forms. Here its cell has 64 O, 32 Si, 20 H, Al and 2 C in all, on 1.63 nm², which makes 0.61 of the added species per nm².", "definition": "A binding energy is the energy that takes one electron out of that atom's core shell, with the other electrons relaxed and the nuclei held, as in the main line of an X-ray photoelectron spectrum (XPS). It counts from the clean face's vacuum level, with the substrate's own lines held where they are on the clean face, as spectra are aligned in practice. A measured spectrum counts from the sample's Fermi level, and so lies several eV lower, so it's the distances between the lines here, the substrate's included, that compare with one. A shift is this line less the other, so that a positive one is a higher binding energy. Its initial-state part is the change in the depth of the shell's Kohn–Sham level without a hole, and its final-state part is the rest, which is negative where the hole is better screened. Satellites, multiplets and vibrations are left out.", "method": "Plane-wave PAW DFT in VASP 6.6.1, in r²SCAN, HSE06 and PBEsol, all on that one structure, with a cutoff of 450 eV, real-space projectors, Gaussian smearing of 0.05 eV, the Γ point, and the Coulomb kernel cut off across the vacuum. The PAW files are O, Si_GW, H, Al_GW and C. Each energy is the difference of two self-consistent total energies, with and without the hole (ΔSCF). The hole is spherical and has no spin, and the rest of the core is frozen. The runs are spin-polarised, with the total moment held at 1 μB. The electron leaves the slab. Our own classical correction turns the thin slab, with a hole in every cell, into a thick solid with one hole. It treats the hole as a charge in a layered dielectric (after Komsa and Pasquarello, Phys. Rev. Lett. 110, 095505, 2013), whose permittivity is the slab's own answer to a field in r²SCAN. With a hole the bands' fillings are held, with few or no empty bands, so VASP's warnings of too few bands and of their order are expected. The energy is minimised until a step gains under 3 meV, or for at most 21 steps (twice, if those still gain over 30), in PBEsol from the ground state's orbitals, and then in each other functional from the last one's. That aims at the state which grows out of the ground state, though where the hole pulls an empty level down, electrons can drift into it. Charges are Bader's, from critic2, and count the hole's own. They're only a rough guide to a shift, since a hole makes its atom's basin swell, and the border between two atoms of one element moves easily. So a species' gain of Bader electrons overstates what the hole draws from the slab, most of all where its atom is bonded to the surface. A bond here is a distance within about 0.4 Å of the sum of two covalent radii. For H that is 0.3 Å, so a line's fragment may be named without an H that bridges to the surface.", "scale": "The calculation gives only differences, so each functional is made to match one measured line of each element, which no shift depends on: Al 2p3/2 at 72.7 eV from the Fermi level in aluminium (as given by Preobrajenski et al., 2021), with HSE06 made to match r²SCAN on AlCl3 gas instead; C 1s at 290.84 eV in CH4 gas (as given by Wang and Chong, 2025); O 1s at 539.9 eV in H2O gas (as given by Ozaki et al., 2016); Si 2p3/2 at 107.1 eV in SiH4 gas (our estimate from the 107.3 eV that Ozaki et al., 2016 give for Si 2p, which we take for the doublet's centre). ", "known_errors": "Our lab check was on OH, water and small molecules on oxides, half of them on TiO₂. r²SCAN missed 14 measured shifts between two lines of one element in one sample by 0.30 eV on average, or 11% of their mean size (HSE06 by 0.31 eV and PBEsol by 0.29 eV), and by 1.1 at most, and had the right sign in 14 of the 14 of 0.2 eV or more. It missed 4 distances between lines of unlike elements by 0.34 eV on average, or 0.16% (HSE06 by 0.26 eV and PBEsol by 0.53 eV), and by 0.5 at most. That met our own marks. It had no case like this one, with such a species on this sort of substrate, so these values' errors may be larger. The scale of Al is set in a metallic crystal, and carries over to other materials less well. On such scales r²SCAN's binding energies of gases were off from measurements by -0.1 to +0.1 eV for Sn, -1.2 to -0.3 eV for Ti, -1.1 to -0.3 eV for Cr, +0.3 to +0.4 eV for Fe and +0.2 to +0.9 eV for Co (at most 0.3%), and no other element was tested. A distance between such a line and another element's has that error too, and shifts between like compounds should be surer. On the molecules by which we chose the PAW files, r²SCAN's shifts differed on average from those of all-electron PySCF, whose whole core relaxes, by 0.15 eV for Al (6%; 6 molecules; 0.09 eV in the final-state part alone), 0.05 eV for C (1%; 10 molecules; 0.03 eV in the final-state part alone), 0.03 eV for O (2%; 8 molecules; 0.05 eV in the final-state part alone) and 0.18 eV for Si (7%; 6 molecules; 0.11 eV in the final-state part alone). In tests on a few insulators and semiconductors, a line moved by 0.03 eV on average and 0.16 at most with the holes twice as far apart, at the same coverage (21 holes, in PBEsol); by 0.03 eV on average and 0.10 at most with a thicker slab (9 holes, in PBEsol); by 0.01 eV on average and 0.08 at most with a finer k-mesh (15 holes, in PBEsol); by 0.03 eV on average and 0.13 at most with a cutoff of 600 eV and exact projectors (9 holes, in r²SCAN). Between our thin slabs of one compound, the distance of the substrate's own lines from each other varies by up to about 0.4 eV (0.7 in SrTiO₃). No shift of a surface species from a free molecule was checked against measurements, and such a one also has the error of the face's vacuum level. The lines are for this coverage, and include the field of the species in the other cells. In three PBEsol tests outside metals, a quarter of the coverage moved a line by 0.14 to 0.37 eV, or 14 to 27% of the species' change to the vacuum level. A line also depends on its structure: bonds 0.02 Å shorter moved one molecule's Hf 4f by 0.22 eV.", "substrate": {"about": "Its own lines are of a hole on one atom near the clean slab's middle, which is only 4 Å under its outermost atoms, moved by their initial-state shifts to the mean of that element's atoms there.", "binding_energy_eV": {"Si 2p3/2": {"r²SCAN": 108.64, "HSE06": 108.69, "PBEsol": 108.4}, "O 1s": {"r²SCAN": 537.97, "HSE06": 537.95, "PBEsol": 537.94}}, "electronic_permittivity_in_the_slab's_middle_in_r²SCAN": 2.2, "change_of_the_vacuum_level_from_the_clean_face's_in_r²SCAN_eV": -0.02}, "lines": [{"line": "Al 2p3/2", "atom": "Al1", "which_is": "Al in C2H5Al, bonded to 2 C, and to 2 O of the surface", "atoms_like_it_with_itself": 1, "bond_lengths_ang": {"C": [1.95, 1.96], "surface O": [1.74, 1.99]}, "height_over_the_clean_face's_outermost_heavy_atom_ang": 0.9, "binding_energy_eV": {"r²SCAN": 79.25, "HSE06": 79.22, "PBEsol": 79.13}, "shifts": [{"from": "free AlMe3's Al bonded to 3 C", "eV": {"r²SCAN": -0.09, "HSE06": -0.08, "PBEsol": -0.19}, "initial-state_part_in_r²SCAN_eV": 0.59, "final-state_part_in_r²SCAN_eV": -0.68}], "in_r²SCAN": {"bader_charge_without_and_with_the_hole_e": [2.38, 2.62], "species'_gain_of_bader_electrons_with_the_hole": 0.24, "correction_for_the_hole's_images_already_included_eV": 2.16}}, {"line": "C 1s", "atom": "C2", "which_is": "C in C2H5Al, bonded to 2 H and Al", "atoms_like_it_with_itself": 1, "bond_lengths_ang": {"H": [1.09, 1.09], "Al": [1.95]}, "height_over_the_clean_face's_outermost_heavy_atom_ang": 1.8, "rerun": "One of its first runs failed, stalled or didn't settle. So r²SCAN and HSE06 were run again from r²SCAN's own ground state, and those are the values here. PBEsol's correction for the images takes the new dipole too.", "doubt": "Its energy was slow to settle, probably as electrons drifted into a level that the hole pulls down. So every functional's value may include some or all of that transfer, and a measured line may be split, or lie higher. The atom has a moment, so its measured line is split by the hole's spin, and this is only about the mean of those parts.", "binding_energy_eV": {"r²SCAN": 289.74, "HSE06": 289.91, "PBEsol": 290.02}, "shifts": [{"from": "free AlMe3's C bonded to 3 H and Al", "eV": {"r²SCAN": 0.29, "HSE06": 0.44, "PBEsol": 0.48}, "initial-state_part_in_r²SCAN_eV": 0.99, "final-state_part_in_r²SCAN_eV": -0.7}], "in_r²SCAN": {"bader_charge_without_and_with_the_hole_e": [-0.74, -1.15], "species'_gain_of_bader_electrons_with_the_hole": 0.2, "moment_without_and_with_the_hole_muB": [0.43, 0.48], "correction_for_the_hole's_images_already_included_eV": 2.2}}, {"line": "C 1s", "atom": "C3", "which_is": "C in C2H5Al, bonded to 3 H and Al", "atoms_like_it_with_itself": 1, "bond_lengths_ang": {"H": [1.09, 1.1, 1.1], "Al": [1.96]}, "height_over_the_clean_face's_outermost_heavy_atom_ang": 1.9, "binding_energy_eV": {"r²SCAN": 289.16, "HSE06": 289.21, "PBEsol": 289.27}, "shifts": [{"from": "free AlMe3's C bonded to 3 H and Al", "eV": {"r²SCAN": -0.29, "HSE06": -0.27, "PBEsol": -0.28}, "initial-state_part_in_r²SCAN_eV": 0.34, "final-state_part_in_r²SCAN_eV": -0.63}], "in_r²SCAN": {"bader_charge_without_and_with_the_hole_e": [-0.71, -1.34], "species'_gain_of_bader_electrons_with_the_hole": 0.09, "correction_for_the_hole's_images_already_included_eV": 2.25}}, {"line": "O 1s", "atom": "O4", "which_is": "surface O bonded to H and Si, and to Al of the species", "atoms_like_it_with_itself": 1, "bond_lengths_ang": {"H": [0.98], "Si": [1.68], "species Al": [1.99]}, "hydrogen_bonds": ["donated to O, 2.16 Å from the H"], "height_over_the_clean_face's_outermost_heavy_atom_ang": -0.1, "binding_energy_eV": {"r²SCAN": 539.78, "HSE06": 539.77, "PBEsol": 539.66}, "shifts": [{"from": "the substrate's own line", "eV": {"r²SCAN": 1.81, "HSE06": 1.82, "PBEsol": 1.72}, "initial-state_part_in_r²SCAN_eV": 1.55, "final-state_part_in_r²SCAN_eV": 0.26}], "in_r²SCAN": {"bader_charge_without_and_with_the_hole_e": [-1.52, -0.94], "correction_for_the_hole's_images_already_included_eV": 2.05}}, {"line": "O 1s", "atom": "O5", "which_is": "surface O bonded to Si, and to Al of the species", "atoms_like_it_with_itself": 1, "bond_lengths_ang": {"Si": [1.59], "species Al": [1.74]}, "height_over_the_clean_face's_outermost_heavy_atom_ang": -0.3, "binding_energy_eV": {"r²SCAN": 536.71, "HSE06": 536.67, "PBEsol": 536.74}, "shifts": [{"from": "the substrate's own line", "eV": {"r²SCAN": -1.26, "HSE06": -1.28, "PBEsol": -1.2}, "initial-state_part_in_r²SCAN_eV": -1.13, "final-state_part_in_r²SCAN_eV": -0.13}], "in_r²SCAN": {"bader_charge_without_and_with_the_hole_e": [-1.63, -0.9], "correction_for_the_hole's_images_already_included_eV": 2.04}}], "agreement_of_the_functionals": {"shifts_whose_sign_they_agree_on": 4, "shifts_whose_sign_they_disagree_on": 0, "other_shifts_within_0.1_eV_of_zero_in_one_or_more": 1, "their_mean_span": "0.10 eV, or 13% of the shifts' mean size"}, "clean_face's_top_atoms'_binding_energies_in_r²SCAN_eV": ["O bonded to H and Si, 0.3 Å deep: 538.52", "O bonded to 2 Si, 1.3 Å deep: 538.13", "O bonded to 2 Si, 1.9 Å deep: 538.04", "O bonded to 2 Si, 2.9 Å deep: 537.98"], "structure": {"about": "In Å, with z along the outward normal. The atoms with lines are numbered, and the rest of the species and the slab's nearest atoms follow.", "cell_ang": [[12.857, 0.0, 0.0], [-2.052, 12.692, 0.0], [0.0, 0.0, 21.0]], "atoms": ["Al1 0.00 0.00 0.00", "C2 0.22 -1.73 0.88", "C3 0.06 1.69 0.99", "O4 1.75 0.07 -0.96", "O5 -1.25 -0.04 -1.21", "H 0.76 1.62 1.83", "H -0.90 1.97 1.43", "H 0.42 2.53 0.39", "H 0.99 -1.97 1.62", "H -0.51 -2.54 0.80", "H 2.12 -0.83 -0.94", "Si -1.64 -0.68 -2.62", "Si 2.12 0.92 -2.36", "H -1.41 2.89 -0.37", "H 1.45 -3.09 -0.59", "O 0.80 1.78 -2.65", "O 2.36 -0.22 -3.47", "O -1.17 0.37 -3.79", "O -0.85 -2.08 -2.82", "O -3.20 -1.04 -2.85", "O 3.39 1.89 -2.19", "O -2.02 3.49 -0.82", "O 2.08 -2.96 -1.30", "Si -0.40 1.78 -3.76", "O 4.52 -1.41 -2.60", "Si 3.40 -1.43 -3.76"]}, "run_times": ["the ground state of a slab in VASP, in PBEsol and then r²SCAN and then HSE06, with its answer to a field (119 atoms): 2,219 s on 16 vCPUs (Intel Xeon).", "a core hole of a slab in VASP, in PBEsol and then r²SCAN and then HSE06, 5 runs (119 atoms): 1,060 to 1,359 s each on 16 vCPUs (AMD EPYC, Intel Xeon).", "a core hole of a slab in VASP, in r²SCAN and then HSE06 (119 atoms): 1,658 s on 16 vCPUs (AMD EPYC)."]}